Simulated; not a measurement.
{"series": "infrared bands: exchange with a surface group, as the site's atoms change (reaction: BH₃(g) + H* → BH₂* + H₂(g); crystal: Si; face: (001)-2×1; cover of the other sites: H)", "what_changes": "the site's atoms", "about": "These values are gathered from the members' own records, and the series may have further members that aren't given here. A pair of members is compared in the methods that have both. The methods disagree on it if two put it in opposite orders, each by more than any stated margin, and it's otherwise too close to tell if one is within that margin. Signs are counted likewise. A percentage is null where the mean size is within the margin. Agreement between methods doesn't show that they're right.", "quantities": [{"quantity": "the harmonic wavenumber of the mean M–H stretch of MH₂, after the step, in cm⁻¹", "methods_and_checks": ["Plane-wave PAW DFT on slabs in VASP 6.6.1, with each method's force constants at its own minimum, for the atoms around the named group alone. In the quantity's name, M stands for an added group's central atom, A for one of the face's own atoms other than C, N, O or a chalcogen, and Hal for a halogen. A mean is over r²SCAN+rVV10's modes of that motion, by our code's assignment, whatever their phase or intensity, so neither it nor a highest mode need be where a member's band peaks. The other methods' modes are matched to those. Anharmonicity, which these values lack, lowers a stretch of H by about 4%, or more if it's hydrogen-bonded. Against 31 measured bands of groups on semiconductors, r²SCAN+rVV10's wavenumbers (with anharmonicity for stretches of H, and otherwise harmonic) are a median 0.6% off, or 12 cm⁻¹, with 12 too high. 30 are within 6%, and the worst is 7% off. Of 23 differences of 20 cm⁻¹ or more between like bands, 23 have the right sign, and their median error is 30%. That passed our marks, which were a median of 2.5%, nine in ten within 6%, four signs in five, and differences to 50%."], "members": [{"member": "at a surface Ge atom next to Ge", "note": "Here it's the mean B–H stretch of BH₂ on two Ge.", "r²SCAN+rVV10": 2544.0, "rev-vdW-DF2": 2490.0, "PBEsol": 2491.0}, {"member": "at a surface Ge atom next to Si", "note": "Here it's the mean B–H stretch of BH₂ on Ge and Si.", "r²SCAN+rVV10": 2602.0, "rev-vdW-DF2": 2542.0, "PBEsol": 2523.0}, {"member": "at a surface Si atom", "note": "Here it's the mean B–H stretch of BH₂ on two Si. Its own record lists a doubt.", "r²SCAN+rVV10": 2503.0, "rev-vdW-DF2": 2446.0, "PBEsol": 2461.0}], "agreement": {"margin": 10.0, "all methods": {"on_each_member's_sign": {"agree": 3, "disagree": 0}, "on_each_pair's_order": {"agree": 3, "disagree": 0}}, "rev-vdW-DF2 against r²SCAN+rVV10": {"on_each_member's_sign": {"agree": 3, "disagree": 0}, "on_each_pair's_order": {"agree": 3, "disagree": 0}, "mean_difference": -57.0, "mean_absolute_difference_as_percent_of_the_mean_size": 2.2, "mean_absolute_difference_in_changes_between_members_as_percent_of_their_mean_size": 6.1}, "PBEsol against r²SCAN+rVV10": {"on_each_member's_sign": {"agree": 3, "disagree": 0}, "on_each_pair's_order": {"agree": 3, "disagree": 0}, "mean_difference": -58.0, "mean_absolute_difference_as_percent_of_the_mean_size": 2.3, "mean_absolute_difference_in_changes_between_members_as_percent_of_their_mean_size": 37.4}}}, {"quantity": "the harmonic wavenumber of the mean scissor of MH₂, after the step, in cm⁻¹", "methods_and_checks": ["Plane-wave PAW DFT on slabs in VASP 6.6.1, with each method's force constants at its own minimum, for the atoms around the named group alone. In the quantity's name, M stands for an added group's central atom, A for one of the face's own atoms other than C, N, O or a chalcogen, and Hal for a halogen. A mean is over r²SCAN+rVV10's modes of that motion, by our code's assignment, whatever their phase or intensity, so neither it nor a highest mode need be where a member's band peaks. The other methods' modes are matched to those. Anharmonicity, which these values lack, lowers a stretch of H by about 4%, or more if it's hydrogen-bonded. Against 31 measured bands of groups on semiconductors, r²SCAN+rVV10's wavenumbers (with anharmonicity for stretches of H, and otherwise harmonic) are a median 0.6% off, or 12 cm⁻¹, with 12 too high. 30 are within 6%, and the worst is 7% off. Of 23 differences of 20 cm⁻¹ or more between like bands, 23 have the right sign, and their median error is 30%. That passed our marks, which were a median of 2.5%, nine in ten within 6%, four signs in five, and differences to 50%."], "members": [{"member": "at a surface Ge atom next to Ge", "note": "Here it's the mean scissor of BH₂ on two Ge.", "r²SCAN+rVV10": 1087.0, "rev-vdW-DF2": 1056.0, "PBEsol": 1026.0}, {"member": "at a surface Ge atom next to Si", "note": "Here it's the mean scissor of BH₂ on Ge and Si.", "r²SCAN+rVV10": 1084.0, "rev-vdW-DF2": 1051.0, "PBEsol": 1022.0}, {"member": "at a surface Si atom", "note": "Here it's the mean scissor of BH₂ on two Si. Its own record lists a doubt.", "r²SCAN+rVV10": 1070.0, "rev-vdW-DF2": 1044.0, "PBEsol": 1010.0}], "agreement": {"margin": 10.0, "all methods": {"on_each_member's_sign": {"agree": 3, "disagree": 0}, "on_each_pair's_order": {"agree": 1, "disagree": 0, "too_close_to_tell": 2}}, "rev-vdW-DF2 against r²SCAN+rVV10": {"on_each_member's_sign": {"agree": 3, "disagree": 0}, "on_each_pair's_order": {"agree": 1, "disagree": 0, "too_close_to_tell": 2}, "mean_difference": -30.0, "mean_absolute_difference_as_percent_of_the_mean_size": 2.8, "mean_absolute_difference_in_changes_between_members_as_percent_of_their_mean_size": 41.2}, "PBEsol against r²SCAN+rVV10": {"on_each_member's_sign": {"agree": 3, "disagree": 0}, "on_each_pair's_order": {"agree": 2, "disagree": 0, "too_close_to_tell": 1}, "mean_difference": -61.0, "mean_absolute_difference_as_percent_of_the_mean_size": 5.6, "mean_absolute_difference_in_changes_between_members_as_percent_of_their_mean_size": 11.8}}}]}